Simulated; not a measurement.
{"formula": "CaBr2·6H2O", "space_group": "P321", "property": "point defect", "of": {"defect": "Fe on Ca's site"}, "method": {"name": "r²SCAN+rVV10 supercell at one k-point, searched from several starting structures in PBEsol, corrected for its size, and set against HSE06's band edges", "program": "VASP 6.6.1, with our DFT code for the band edges and the permittivity, and pydefect 0.10.1 for the correction", "known_error": "Twenty-nine levels of Ti to Cu, nearly all in tetrahedral semiconductors, were 0.2 eV from measured ones on average, but both in gaps of over 3.5 eV were 0.8 too high; formation energies were 0.5 eV off for Schottky and Frenkel pairs, nearly all in halides, and a like calculation of neutral oxygen vacancies was 0.8 eV off."}, "notes": ["Charges from +2 to −4 were calculated, in a supercell of 126 atoms whose images lie 11.2 Å apart. There, at one mean-value k-point, away from Γ, VASP relaxed 35 defect structures with PBEsol, and then, with r²SCAN+rVV10, the best at each charge that the defect held. A relaxation stops, often at its first step in the second functional, once it is predicted to gain under 4 meV more in the first or 8 meV in the second, and that gain is counted. One that runs out of steps may have up to 50 meV left. The size correction (after Kumagai and Oba) uses a static permittivity of 5.4 to 9.3 by axis.", "An electron that might trap itself beside it wasn't sought. Only the nearest neighbours are listed, so longer bonds may be left out.", "The remaining notes are on the crystal's structure and ground state.", "The gap in r²SCAN+rVV10 is typically 20 to 30% too narrow, by our tests."], "caution": "Some of these results are doubtful; see the notes after them.", "values": {"stable_charges": null, "transition_levels": null, "formation_energy_with_fermi_level_at_valence_band_top_eV": null, "formation_energy_with_fermi_level_in_mid_gap_eV": null}, "structure": {"cell": {"a": 8.053, "c": 3.903}, "sites": [["Ca", "1a", 0, 0, 0], ["O", "3e", 0.3015, 0, 0], ["O", "3f", 0.7952, 0, 0.5], ["H", "6g", 0.0968, 0.4229, 0.0984], ["H", "6g", 0.1097, 0.7759, 0.5286], ["Br", "2d", "1/3", "2/3", 0.4447]], "relaxed_in": "r²SCAN+rVV10", "starting_structure": "a measured one from the Crystallography Open Database"}, "ground_state": {"method": "r²SCAN+rVV10", "program": "our DFT code", "energy_above_hull_meV_per_atom": 0, "magnetic_order": "none"}, "notes_on_the_results": {"notes": ["The band edges are HSE06's, by our DFT code, 5.4 eV apart. Aligned by the mean electrostatic potential, HSE06's valence-band top lies 0.44 eV below r²SCAN+rVV10's, and its conduction-band bottom 0.38 eV above r²SCAN+rVV10's, whose gap is 4.54 eV with the supercell's settings. Unless it is said below, a deep level stays put while those edges move, so its depth changes by that edge's shift.", "The defect's levels aren't settled, since at a charge of +2, +1, 0, −1, −3 and −4 a run didn't finish or didn't settle.", "The study goes on without counting those runs of the defect, so none of the numbers below is settled. That leaves no calculated state at a charge of +2, +1, −3 and −4, though one there may be stable. It may lie far lower, so any formation energy below may be far too high, and any charge beyond those that were calculated is a guess. As the Fermi level rises through the gap, the defect's charge goes from 0 to −1, then −2. (0/−1) lies 4.44 eV above the valence-band top and 0.93 eV below the conduction-band bottom. (−1/−2) lies 4.76 eV above the valence-band top and 0.61 eV below the conduction-band bottom.", "At a charge of 0, with four unpaired electrons and 95% of the atoms' spin on one Fe, it has 6 O at 2.04 to 2.20 Å, where Ca had 9 O at 2.43 to 2.56 Å (of which 3 O are now 3.70 to 3.93 Å away), and lies 0.9 Å off the site, and 3 H atoms have moved 1.3 to 1.4 Å towards the defect's site. At a charge of −1, with three unpaired electrons and 91% of the atoms' spin on one Fe, it has 1 H at 1.51 Å and 5 O at 1.82 to 2.42 Å, where Ca had 9 O at 2.43 to 2.56 Å (of which 4 O are now 3.61 to 4.43 Å away), and lies 1.8 Å off the site, and 2 H atoms have moved 1.6 to 1.8 Å off their sites. At a charge of −2, it has 2 H at 1.57 to 1.87 Å and 5 O at 1.94 to 2.24 Å, where Ca had 9 O at 2.43 to 2.56 Å (of which 4 O are now 3.65 to 4.35 Å away), and lies 1.5 Å off the site, and one H atom has moved 2.2 Å off its site.", "Formation energy, not settled: 2.24 eV with the Fermi level in mid-gap (2.24 eV at the valence-band top and 0.71 eV at the conduction-band bottom), under the conditions of growth that favour the defect most, with chemical potentials, counted from the elements at 0 K, of −1.66 eV for Fe and −5.43 eV for Ca, in equilibrium with Br₂ gas at 1000 K and 1 bar, H₂ gas at 1000 K and 1 bar, solid H₂O from the Materials Project and solid Fe₂O₃ from the Materials Project.", "At a charge of −1 the defect can capture a hole from the valence-band top, which frees 4.44 eV. Its luminescence isn't settled, since the run at a charge of 0 with the atoms held didn't finish.", "At a charge of +2, +1, 0, −1, −2, −3 and −4 at least one starting structure didn't settle, or rearranged the whole cell, and is left out. Where Fe has a partly filled d or f shell, its levels are less sure, since r²SCAN misplaces such a shell.", "The remaining notes are on the crystal's structure and ground state.", "Its volume ends 5% smaller than in the measured structure from which it began. The calculation leaves out thermal and zero-point expansion."]}, "run_times": {"this_property": ["Our DFT code, r²SCAN single point, 2 runs (21 atoms): 8 s (45 k-points) and 10 s (250 k-points) on 4 vCPUs (AMD EPYC).", "Our DFT code, r²SCAN single point with band energies (21 atoms, 45 k-points, bands at 71 k-points): 7 s on 16 vCPUs (AMD EPYC).", "Our DFT code, r²SCAN single point with band energies (21 atoms, 45 k-points, bands at 4 k-points): 9 s on 4 vCPUs (AMD EPYC).", "Our DFT code, HSE06 single point (21 atoms, 36 k-points): 20 s on 16 vCPUs (Intel Xeon).", "Our DFT code, r²SCAN single point with band energies (21 atoms, 128 k-points, bands at 4 k-points): 12 s on 4 vCPUs (AMD EPYC).", "Our DFT code, r²SCAN DFPT Γ-point phonons, permittivity and Born charges with their ground state (21 atoms, 45 k-points, further k-points of its own for the field's response): 29 s on 16 vCPUs (AMD EPYC).", "pydefect, finite-size charge corrections, 20 runs: 2 to 5 s each on 4 vCPUs, summing to 68 s.", "Its runs, timed or not, include those on the perfect crystal, and any on an element, but not those behind its hull of competing phases."]}}